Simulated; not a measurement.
{"formula": "WO3", "space_group": "P2_1/c", "property": "point defect", "of": {"defect": "interstitial Ru"}, "method": {"name": "DD-RSH-CAM supercell at one k-point, with the atoms relaxed from where r²SCAN left them after a search in PBEsol, and corrected for its size, with r²SCAN's changes of energy in a larger supercell of 160 atoms", "program": "VASP 6.6.1, with our DFT code for the band gap and the permittivities, and pydefect 0.10.1 for the correction", "known_error": "Only four levels of V to Ni in semiconductors were checked, which were 0.5 eV from measured ones on average and up to 1.2; those tests had no larger supercell, no relaxation in the hybrid and no 4d or 5d guest. This method failed a later check on impurities of many sorts, though it would have passed without the cases in Ge. It missed 6 of 24 measured levels, and we allowed at most a fifth. With each missed one put at a band edge, it was off by 19% of the gap on average, and a guess of mid-gap by 28%. That leaves out 82 more, which it hadn't settled or hadn't been run for. Of the 17 in hosts other than Ge it missed 3, and was off by 14%, against that guess's 25%."}, "notes": ["Charges from +4 to 0 were calculated, in a supercell of 64 atoms whose images lie 10.4 Å apart. There, at one mean-value k-point, away from Γ, VASP relaxed 27 defect structures with PBEsol, and then, with r²SCAN, the best at each charge that the defect held. A relaxation stops, often at its first step in the second functional, once it is predicted to gain under 4 meV more in the first or 8 meV in the second, and that gain is counted. One that runs out of steps may have up to 50 meV left. The size correction (after Kumagai and Oba) uses a static permittivity of 10 to 60 by axis.", "VASP then relaxed the perfect cell and four of the defect's structures in DD-RSH-CAM, on the same lattice. The perfect cell's atoms moved by up to 0.13 Å, which gained 0.68 eV, and the defect's structures were given the same moves beforehand. The valence-band top is the perfect cell's highest level, moved by r²SCAN's step from its k-point to the true top. The gap of 3.98 eV is DD-RSH-CAM's by our DFT code on r²SCAN's structure, plus the 0.04 eV by which relaxing widened it at the cell's k-point. These values leave out spin–orbit coupling, which narrows the ground state's gap by 0.02 eV. DD-RSH-CAM's share of exact exchange falls from 100% at short range to 19% at long range, which is the inverse of the crystal's electronic permittivity, and is half way between at 0.4 Å. Where a band edge is made of d levels whose shell isn't full, DD-RSH-CAM's gap can be far too wide: by 1 to 3 eV in the monoxides from MnO to NiO (Liu et al., 2020, J. Phys.: Condens. Matter 32, 015502). In our tests it is 0.7 eV too wide in TiO₂, whose shell is empty, and in LiCoO₂, whose cobalt has no moment, it is 6.5 eV where HSE06 gives 4.2.", "Where Ru has a partly filled d or f shell, its levels are less sure, since its starting structures and spins come from semilocal functionals, and a hybrid too can misplace such a shell.", "No charge more positive than +4 was calculated, though it may reach one, so a level may be missing. Each charge's spin was chosen at a k-point that splits degenerate levels, and in PBEsol unless another came close there, so a higher one may be the true one. Only its likeliest places were calculated, so a lower one may have been missed. Only the nearest neighbours are listed, so longer bonds may be left out.", "The remaining notes are on the crystal's structure and ground state.", "The gap in r²SCAN is typically 20 to 30% too narrow, by our tests."], "caution": "Some of these results are doubtful; see the notes after them.", "structure": {"cell": {"a": 5.285, "b": 5.193, "c": 7.742, "beta": 91.37}, "sites": [["W", "4e", 0.2458, 0.2351, 0.2139], ["O", "4e", 0.0395, 0.5372, 0.2827], ["O", "4e", 0.2482, 0.1849, 0.4941], ["O", "4e", 0.4687, 0.5315, 0.7173]], "relaxed_in": "r²SCAN", "starting_structure": "a calculated one from the Materials Project"}, "values": {"host_band_gap_eV": 3.98, "stable_charges": null, "transition_levels": [{"charges": "+4/+3", "above_valence_band_eV": 2.41, "below_conduction_band_eV": 1.56}, {"charges": "+3/+1", "above_valence_band_eV": null, "below_conduction_band_eV": null}, {"charges": "+1/0", "above_valence_band_eV": null, "below_conduction_band_eV": null}], "capture_of_a_carrier": {"charge_before": 3, "captures": "hole", "zero_phonon_line_eV": 2.41, "relaxation_energy_eV": 1.22, "mean_phonon_energy_meV": 70, "huang_rhys_factor": 17.4, "classical_barrier_to_nonradiative_capture_eV": 0.29, "emission_peak_if_radiative_eV": 1.2, "emission_width_at_300_K_eV": 0.73}}, "ground_state": {"method": "r²SCAN", "program": "our DFT code", "energy_above_hull_meV_per_atom": 0, "magnetic_order": "none"}, "notes_on_the_results": {"notes": ["At a charge of +2 it was run only without spin, between two states that have spin. So a lower state there may have been missed, and the level that skips it isn't settled.", "A carrier that is widely spread in r²SCAN isn't shown to be localised in the hybrid. In so small a cell its exchange with itself and the size correction then make its level too deep, so that isn't settled.", "With r²SCAN, VASP also relaxed the states that are stable or nearly so in a larger supercell, of 160 atoms whose images lie 13.9 Å apart, and corrected them likewise. That changed their energies by +0.12 eV at +4, +0.07 eV at +3 and +0.01 eV at +2. DD-RSH-CAM wasn't run in that cell, and its energies at those charges are given the same changes.", "As the Fermi level rises through the gap, the defect's charge seems to go from +4 to +3, then +1, then 0. (+4/+3) lies 2.41 eV above the valence-band top and 1.56 eV below the conduction-band bottom. (+3/+1) isn't settled, and came out 3.15 eV above the valence-band top and 0.83 eV below the conduction-band bottom. It takes more than one electron at once, but there the charge +2 lies 0.03 eV higher, so near that a negative U isn't shown. (+1/0) isn't settled: at a charge of 0, a further electron may well be held like the one before it, but this method can't show by how much. It isn't known whether the defect can turn negative.", "Counting from the valence-band top, the study from r²SCAN's energies, in HSE06's gap of 3.1 eV, has (+4/+3) at 1.98 eV; (+3/+2) at 2.44 eV; (+2/+1) shallow, about 0.064 eV from the conduction-band bottom by a hydrogen-like model; (+1/0) shallow, about 0.016 eV from the conduction-band bottom by a hydrogen-like model. That puts (+4/+3) 1.11 eV and (+3/+2) 0.65 eV below HSE06's conduction-band bottom.", "At a charge of +1, with one unpaired electron and 62% of the atoms' spin on five W, it has 6 O at 2.01 to 2.30 Å. At a charge of +3, with one unpaired electron and 95% of the atoms' spin on one Ru, it has 6 O at 1.96 to 2.21 Å. At a charge of +4, with two unpaired electrons and 88% of the atoms' spin on one Ru, it has 6 O at 1.92 to 2.18 Å.", "The defect's own relaxation in DD-RSH-CAM gained 0.43 eV at +4, 0.26 eV at +3, 0.08 eV at +2 and 0.25 eV at +1.", "At a charge of +3 the defect can capture a hole from the valence-band top, which frees 2.41 eV. The atoms then move, by 2.7 amu^½ Å in mass-weighted distance, and give 1.22 eV to phonons, so the emission peaks at 1.20 eV. Of that relaxation, 0.56 eV is the correction for the cell's size, mostly for the ions' polarisation beyond it. The motion and its forces are only those within the cell. By the forces that set off that motion, the phonons' mean energy is 70 meV, and so the Huang–Rhys factor is 17. That makes the band 0.69 eV wide at half its height in the cold, and 0.73 eV at 300 K. The two states' parabolas cross 0.29 eV up, which is the classical barrier to capture without light. Any error in DD-RSH-CAM's gap passes into these energies. Stiff modes rule the phonons' mean energy, so the Huang–Rhys factor is a lower bound. This isn't the light of a transition within Ru's own d or f shells, which wasn't calculated. This hybrid's light wasn't checked against measurement.", "The functionals r²SCAN and HSE06 agree that this defect can turn positive (a donor level), and that it is stable at a charge of +4, +3, +2, +1 and 0. A level counts here however deep it is, and needn't dope the crystal. Further charges may be stable in each. The defect has no settled list of charges in DD-RSH-CAM. Of the levels that can be compared, (+4/+3) differs most: r²SCAN, HSE06 and DD-RSH-CAM put it 64%, 61% and 61% of the way up their gaps, and differ by 3% of the gap. Levels that aren't settled in HSE06 or DD-RSH-CAM are left out of this comparison, and the functionals may differ more on those. These results aren't independent: each hybrid starts from r²SCAN's structures and spins and tries no other charge, and r²SCAN takes HSE06's band edges."]}, "run_times": {"this_property": ["Our DFT code, r²SCAN DFPT permittivity and Born charges with their ground state (16 atoms, 72 k-points, further k-points of its own for the field's response): 39 s on 16 vCPUs (Intel Xeon).", "Our DFT code, RPA@r²SCAN dielectric matrix at one q-point with its ground state (16 atoms, 4 k-points, 886 empty bands, 150 eV screening cutoff): 13 s on 16 vCPUs (AMD EPYC).", "Our DFT code, DD-RSH-CAM single point (16 atoms, 48 k-points): 74 s on 16 vCPUs (Intel Xeon).", "Our DFT code, DD-RSH-CAM's screened stand-in single point with band energies (16 atoms, 48 k-points, bands at 4 k-points): 93 s on 16 vCPUs (AMD EPYC).", "Our DFT code, r²SCAN single point (16 atoms, 48 k-points): 5 s on 4 vCPUs (AMD EPYC).", "Our DFT code, HSE06 single point with band energies (16 atoms, 48 k-points, bands at 4 k-points): 72 s on 16 vCPUs (Intel Xeon).", "Our DFT code, r²SCAN single point with band energies (16 atoms, 96 k-points, bands at 4 k-points): 7 s on 4 vCPUs (AMD EPYC).", "Our DFT code, r²SCAN DFPT Γ-point phonons, permittivity and Born charges with their ground state (16 atoms, 72 k-points, further k-points of its own for the field's response): 84 s on 16 vCPUs (Intel Xeon).", "pydefect, finite-size charge corrections, 38 runs: 1 to 4 s each on 4 vCPUs, summing to 81 s.", "Its runs, timed or not, include those on the perfect crystal, and the semilocal search for the defect's structures."]}}